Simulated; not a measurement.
{"formula": "La2Si2O7", "space_group": "C2/m", "property": "point defect", "of": {"defect": "Cl on O's site", "site": ["O", "8j", 0.2344, 0.1415, 0.2347]}, "method": {"name": "HSE06 supercell at one k-point, with the atoms held where r²SCAN left them after a search in PBEsol, and corrected for its size", "program": "VASP 6.6.1, with our DFT code for the band gap and the permittivities, and pydefect 0.10.1 for the correction"}, "notes": ["Only the nearest neighbours are listed, so longer bonds may be left out.", "The remaining notes are on the crystal's structure and ground state.", "The gap in r²SCAN is typically 20 to 30% too narrow, by our tests."], "caution": "Some of these results are doubtful; see the notes after them.", "values": {"host_band_gap_eV": 6.22, "stable_charges": [1, -1], "transition_levels": [{"charges": "+1/-1", "above_valence_band_eV": 4.68, "below_conduction_band_eV": 1.54}]}, "structure": {"cell": {"a": 7.269, "b": 9.497, "c": 4.771, "beta": 100.81}, "sites": [["La", "4g", 0, 0.3029, 0], ["Si", "4i", 0.2116, 0, 0.4194], ["O", "2c", 0, 0, 0.5], ["O", "4i", 0.3647, 0, 0.7146], ["O", "8j", 0.2344, 0.1415, 0.2347]], "relaxed_in": "r²SCAN", "starting_structure": "a calculated one from the Alexandria database"}, "ground_state": {"method": "r²SCAN", "program": "our DFT code", "energy_above_hull_meV_per_atom": 62, "magnetic_order": "none"}, "notes_on_the_results": {"notes": ["Charges from +1 to −1 were calculated, in a supercell of 66 atoms whose images lie 9.5 Å apart. There, at one mean-value k-point, away from Γ, VASP relaxed 13 defect structures with PBEsol, and then, with r²SCAN, the best at each charge that the defect held. A relaxation stops, often at its first step in the second functional, once it is predicted to gain under 4 meV more in the first or 8 meV in the second, and that gain is counted. One that runs out of steps may have up to 50 meV left. The size correction (after Kumagai and Oba) uses a static permittivity of 9.8 to 11.5 by axis. Of two sites it is on the one that is lowest at a charge of +1, by 0.30 eV in PBEsol. Its other charges were started only there, and on another site its levels may differ.", "VASP then ran HSE06 on three of the defect's structures and on the perfect cell, with the atoms held. Those are the states that were stable in r²SCAN or might become so, and the hybrid hasn't tested any other charge. The valence-band top is the perfect cell's highest level, moved by r²SCAN's step from its k-point to the true top, and the gap of 6.2 eV is HSE06's by our DFT code.", "As the Fermi level rises through the gap, the defect's charge goes from +1 to −1. (+1/−1) lies 4.68 eV above the valence-band top and 1.54 eV below the conduction-band bottom. It takes more than one electron at once (negative U), and there the charge 0 lies 0.35 eV higher.", "Counting from the valence-band top, the study from r²SCAN's energies, in the same gap, has (+1/−1) at 4.59 eV.", "At a charge of +1, it has 1 Si at 2.15 Å and 2 La at 2.86 to 3.01 Å, where O had 1 Si at 1.63 Å and 2 La at 2.41 to 2.46 Å, and lies 0.5 Å off the site. At a charge of −1, it has 3 La at 2.72 to 2.99 Å, 8 O at 2.91 to 3.25 Å and 2 Si at 3.22 to 3.24 Å, where O had 1 Si at 1.63 Å, 2 La at 2.41 to 2.46 Å and 5 O at 2.67 to 3.18 Å, and lies 0.8 Å off the site, and one Si atom has moved 1.2 Å away from the defect's site.", "It didn't settle on every site, so a lower one may have been missed. Much of the conduction-band bottom lies on La, whose 4f levels r²SCAN misplaces, so the defect's levels are less sure than usual.", "HSE06 often makes so wide a gap too narrow, by a few tenths of an eV or, in the widest, by over 2 eV, so levels may lie further from one edge or both than is given, and one just inside the true gap may be missed.", "The remaining notes are on the crystal's structure and ground state.", "The crystal lies 62 meV per atom above another structure of this formula, in space group P4_1."], "on_the_method": {"known_error": "Twenty donors' levels were 0.13 eV from measured ones on average, but the eight deeper than 0.1 eV were 0.3 off and the worst 1.2."}}, "run_times": {"this_property": ["Our DFT code, r²SCAN single point (11 atoms, 75 k-points): 8 s on 4 vCPUs (AMD EPYC).", "Our DFT code, HSE06 single point with band energies (11 atoms, 36 k-points, bands at 3 k-points): 42 s on 16 vCPUs (AMD EPYC).", "Our DFT code, r²SCAN single point with band energies (11 atoms, 135 k-points, bands at 4 k-points): 10 s on 4 vCPUs (AMD EPYC).", "Our DFT code, r²SCAN DFPT Γ-point phonons, permittivity and Born charges with their ground state (11 atoms, 75 k-points, further k-points of its own for the field's response): 17 s on 16 vCPUs (AMD EPYC).", "pydefect, finite-size charge corrections, 14 runs: 2 to 3 s each on 4 vCPUs, summing to 30 s.", "Its runs, timed or not, include those on the perfect crystal, and the semilocal search for the defect's structures."]}}